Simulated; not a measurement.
{"series": "On surfaces of ZrF₄, a metal atom takes 1 hfac in exchange for the surface's halide", "what_changes": "the face or the site", "about": "These values are gathered from the members' own records, and the series may have further members that aren't given here. A pair of members is compared in the methods that have both. The methods disagree on it if two put it in opposite orders, each by more than any stated margin, and it's otherwise too close to tell if one is within that margin. Signs are counted likewise. A percentage is null where the mean size is within the margin. Agreement between methods doesn't show that they're right.", "quantities": [{"quantity": "the energy to take up the last ligand from its acid, in eV", "methods_and_checks": ["A model of a step in thermal atomic layer etching. Materials and reagents are varied systematically, so this pair needn't be a known or workable etch. Each value is the energy of its equation's right side less the left, so a large positive one is a very unfavourable step. What isn't in square brackets is a gas. Each gas is the one written molecule, though some would condense or form dimers, as those of Al and Ga do strongly. Plane-wave PAW DFT, with no zero-point terms. Learned potentials proposed the structures, r²SCAN+rVV10 converged them, and any other method is a single point on those. RPBE has no dispersion term, so can put a state that dispersion binds, as it does a large adsorbed molecule, far too high. This sort missed our check against the temperatures at which chlorosilanes and TiCl₄ begin to etch fluoride powders, which tests only an order. Over 17 cases, the energy of an atom's whole removal from one flat face in r²SCAN+rVV10 put 28 of 38 like pairs (74%) in the measured order, where the mark was 75% and chance gives 50%. Those cases rest on seven slabs, and no other ligand or sort of surface was tested. With two or more ligands on the atom, one search alone can miss a far lower form. "], "members": [{"member": "amorphous ZrF₄", "note": "[surface] + Hhfac → [Zr with 1 hfac] + HF. hfac is hexafluoroacetylacetonate. Its own record lists a doubt.", "HSE06-D3(BJ)": -0.34, "rev-vdW-DF2": -0.18, "RPBE": 0.44, "ωB97M-V": -0.41}, {"member": "β-ZrF₄(-111)", "note": "[surface] + Hhfac → [Zr with 1 hfac] + HF. hfac is hexafluoroacetylacetonate.", "r²SCAN+rVV10": -0.15, "HSE06-D3(BJ)": -0.17, "rev-vdW-DF2": 0.02, "RPBE": 0.65, "ωB97M-V": -0.18}, {"member": "β-ZrF₄(100)", "note": "[surface] + Hhfac → [Zr with 1 hfac] + HF. hfac is hexafluoroacetylacetonate.", "r²SCAN+rVV10": -0.7, "HSE06-D3(BJ)": -0.58, "rev-vdW-DF2": -0.4, "ωB97M-V": -0.74}, {"member": "β-ZrF₄(100) with one added ZrF₄ unit", "note": "[surface] + Hhfac → [Zr with 1 hfac] + HF. It starts from a rebuilt surface, 0.06 eV below the prepared one in r²SCAN+rVV10, in which the Zr atom has 6 F as neighbours. HSE06-D3(BJ), rev-vdW-DF2 and above all RPBE put the prepared surface below the rebuilt one, which shifts their values wherever only one side is rebuilt. hfac is hexafluoroacetylacetonate.", "ωB97M-V": -0.53}]}, {"quantity": "the energy for the atom to leave with its ligands, in eV", "methods_and_checks": ["A model of a step in thermal atomic layer etching. Materials and reagents are varied systematically, so this pair needn't be a known or workable etch. Each value is the energy of its equation's right side less the left, so a large positive one is a very unfavourable step. What isn't in square brackets is a gas. Each gas is the one written molecule, though some would condense or form dimers, as those of Al and Ga do strongly. Plane-wave PAW DFT, with no zero-point terms. Learned potentials proposed the structures, r²SCAN+rVV10 converged them, and any other method is a single point on those. RPBE has no dispersion term, so can put a state that dispersion binds, as it does a large adsorbed molecule, far too high. This sort missed our check against the temperatures at which chlorosilanes and TiCl₄ begin to etch fluoride powders, which tests only an order. Over 17 cases, the energy of an atom's whole removal from one flat face in r²SCAN+rVV10 put 28 of 38 like pairs (74%) in the measured order, where the mark was 75% and chance gives 50%. Those cases rest on seven slabs, and no other ligand or sort of surface was tested. With two or more ligands on the atom, one search alone can miss a far lower form. "], "members": [{"member": "amorphous ZrF₄", "note": "[Zr with 1 hfac] → [vacancy] + ZrF₃(hfac). Its own record lists a doubt.", "r²SCAN+rVV10": 3.25, "HSE06-D3(BJ)": 3.0, "rev-vdW-DF2": 2.59, "ωB97M-V": 3.26}, {"member": "β-ZrF₄(-111)", "note": "[Zr with 1 hfac] → [vacancy] + ZrF₃(hfac).", "r²SCAN+rVV10": 2.81, "HSE06-D3(BJ)": 2.51, "rev-vdW-DF2": 2.02, "RPBE": 0.11, "ωB97M-V": 2.8}, {"member": "β-ZrF₄(100)", "note": "[Zr with 1 hfac] → [vacancy] + ZrF₃(hfac).", "r²SCAN+rVV10": 4.07, "HSE06-D3(BJ)": 3.61, "rev-vdW-DF2": 2.99, "RPBE": 0.27, "ωB97M-V": 4.11}, {"member": "β-ZrF₄(100) with one added ZrF₄ unit", "note": "[Zr with 1 hfac] → [vacancy] + ZrF₃(hfac). It starts from a rebuilt surface, 0.06 eV below the prepared one in r²SCAN+rVV10, in which the Zr atom has 6 F as neighbours. HSE06-D3(BJ), rev-vdW-DF2 and above all RPBE put the prepared surface below the rebuilt one, which shifts their values wherever only one side is rebuilt.", "r²SCAN+rVV10": 2.51, "HSE06-D3(BJ)": 2.09, "rev-vdW-DF2": 1.73, "RPBE": -0.26, "ωB97M-V": 2.52}]}, {"quantity": "the energy of the whole removal from this site, in eV", "methods_and_checks": ["A model of a step in thermal atomic layer etching. Materials and reagents are varied systematically, so this pair needn't be a known or workable etch. Each value is the energy of its equation's right side less the left, so a large positive one is a very unfavourable step. What isn't in square brackets is a gas. Each gas is the one written molecule, though some would condense or form dimers, as those of Al and Ga do strongly. Plane-wave PAW DFT, with no zero-point terms. Learned potentials proposed the structures, r²SCAN+rVV10 converged them, and any other method is a single point on those. RPBE has no dispersion term, so can put a state that dispersion binds, as it does a large adsorbed molecule, far too high. This sort missed our check against the temperatures at which chlorosilanes and TiCl₄ begin to etch fluoride powders, which tests only an order. Over 17 cases, the energy of an atom's whole removal from one flat face in r²SCAN+rVV10 put 28 of 38 like pairs (74%) in the measured order, where the mark was 75% and chance gives 50%. Those cases rest on seven slabs, and no other ligand or sort of surface was tested. With two or more ligands on the atom, one search alone can miss a far lower form. "], "members": [{"member": "amorphous ZrF₄", "note": "[surface] + Hhfac → [vacancy] + ZrF₃(hfac) + HF. Its own record lists a doubt.", "r²SCAN+rVV10": 2.89, "HSE06-D3(BJ)": 2.66, "rev-vdW-DF2": 2.41, "ωB97M-V": 2.85}, {"member": "β-ZrF₄(-111)", "note": "[surface] + Hhfac → [vacancy] + ZrF₃(hfac) + HF.", "r²SCAN+rVV10": 2.66, "HSE06-D3(BJ)": 2.35, "rev-vdW-DF2": 2.05, "RPBE": 0.76, "ωB97M-V": 2.62}, {"member": "β-ZrF₄(100)", "note": "[surface] + Hhfac → [vacancy] + ZrF₃(hfac) + HF.", "r²SCAN+rVV10": 3.36, "HSE06-D3(BJ)": 3.03, "rev-vdW-DF2": 2.59, "RPBE": 0.89, "ωB97M-V": 3.37}, {"member": "β-ZrF₄(100) with one added ZrF₄ unit", "note": "[surface] + Hhfac → [vacancy] + ZrF₃(hfac) + HF. It starts from a rebuilt surface, 0.06 eV below the prepared one in r²SCAN+rVV10, in which the Zr atom has 6 F as neighbours. HSE06-D3(BJ), rev-vdW-DF2 and above all RPBE put the prepared surface below the rebuilt one, which shifts their values wherever only one side is rebuilt.", "r²SCAN+rVV10": 2.01, "HSE06-D3(BJ)": 1.47, "ωB97M-V": 2.0}]}]}